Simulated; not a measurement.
{"formula": "ZnSiN2", "space_group": "Pna2_1", "property": "point defect", "of": {"defect": "O on N's site", "site": ["N", "4a", 0.0555, 0.5988, 0.3469]}, "method": {"name": "HSE06 supercell at one k-point, with the atoms relaxed from where r²SCAN left them after a search in PBEsol, and corrected for its size, with r²SCAN's changes of energy in a larger supercell of 160 atoms", "program": "VASP 6.6.1, with our DFT code for the band gap and the permittivities, and pydefect 0.10.1 for the correction", "known_error": "Twenty donors' levels were 0.13 eV from measured ones on average, but the eight deeper than 0.1 eV were 0.3 off and the worst 1.2; those tests had no larger supercell and no relaxation in the hybrid."}, "notes": ["Only the nearest neighbours are listed, so longer bonds may be left out. An element's sites are numbered in the order in which the structure lists them.", "The remaining notes are on the crystal's structure and ground state.", "The gap in r²SCAN is typically 20 to 30% too narrow, by our tests."], "caution": "Some of these results are doubtful; see the notes after them.", "structure": {"cell": {"a": 5.235, "b": 6.254, "c": 5.022}, "sites": [["Zn", "4a", 0.0836, 0.1245, 0], ["Si", "4a", 0.0727, 0.6251, 0.001], ["N", "4a", 0.0555, 0.5988, 0.3469], ["N", "4a", 0.1077, 0.1519, 0.4055]], "relaxed_in": "r²SCAN", "starting_structure": "a calculated one from the Materials Project"}, "values": {"host_band_gap_eV": 4.83, "stable_charges": null, "transition_levels": [{"charges": "+1/-1", "above_valence_band_eV": null, "below_conduction_band_eV": null}]}, "ground_state": {"method": "r²SCAN", "program": "our DFT code", "energy_above_hull_meV_per_atom": 0, "magnetic_order": "none"}, "notes_on_the_results": {"notes": ["Charges from +1 to −1 were calculated, in a supercell of 64 atoms whose images lie 9.6 Å apart. There, at one mean-value k-point, away from Γ, VASP relaxed 31 defect structures with PBEsol, and then, with r²SCAN, the best at each charge that the defect held. A relaxation stops, often at its first step in the second functional, once it is predicted to gain under 4 meV more in the first or 8 meV in the second, and that gain is counted. One that runs out of steps may have up to 50 meV left. The size correction (after Kumagai and Oba) uses a static permittivity of 9.0 to 9.8 by axis. Each of two sites of N had its own search through the charges. The numbers here are for the site N1, on which the defect costs least in PBEsol at a charge of +1.", "VASP then relaxed the perfect cell and three of the defect's structures in HSE06, on the same lattice. The perfect cell's atoms moved by up to 0.01 Å, which gained 0.01 eV, and the defect's structures were given the same moves beforehand. The valence-band top is the perfect cell's highest level, moved by r²SCAN's step from its k-point to the true top. The gap of 4.83 eV is HSE06's by our DFT code on r²SCAN's structure, less the 0.02 eV by which relaxing narrowed it at the cell's k-point.", "With r²SCAN, VASP also relaxed the states that are stable or nearly so in a larger supercell, of 160 atoms whose images lie 12.5 Å apart, and corrected them likewise. That changed their energies by 0.00 eV at +1 and +0.03 eV at −1. HSE06 wasn't run in that cell, and its energies at those charges are given the same changes.", "As the Fermi level rises through the gap, the defect's charge seems to go from +1 to −1. (+1/−1) isn't settled: at a charge of 0, the search for a trapped electron found only one that has at most a quarter of its orbital on any one atom, and whose depth this method can't give. Such a carrier can still be a small polaron that one atom shares with its neighbours. By r²SCAN or r²SCAN+rVV10, with the self-interaction taken out, most that we examined had over two thirds of their orbital on seven atoms. Whatever that state's energy, the charges +1 and −1 cross 4.67 eV above the valence-band top and 0.16 eV below the conduction-band bottom, so the donor level is at least that deep. The charge of −1 may not be stable at all, since the state at a charge of 0 may lie lower.", "Counting from the valence-band top, the study from r²SCAN's energies, in HSE06's gap of 4.85 eV on r²SCAN's structure, has (+1/−1) unsettled at 4.67 eV.", "At a charge of +1, it has 2 Si at 1.75 Å and 1 Zn at 2.25 Å, where N had 2 Si at 1.74 Å and 2 Zn at 2.04 Å (of which 1 Zn is now 2.24 Å away). At a charge of −1, it has 2 Si at 1.64 to 1.78 Å and 1 Zn at 2.09 Å, where N had 2 Si at 1.74 Å and 2 Zn at 2.04 Å (of which 1 Zn is now 2.70 Å away), and lies 0.8 Å off the site.", "The defect's own relaxation in HSE06 gained 0.00 eV at +1 and 0.01 eV at −1.", "The levels on the other site are only for information, and are from r²SCAN's energies in the first supercell, counted from HSE06's valence-band top. On N2 it costs 0.02 eV more in mid-gap, and has (+1/0) at 4.56 eV.", "These further numbers aren't settled. A state at a charge of 0 isn't counted, since a carrier is held only weakly or loosely, and a distortion that wasn't calculated might trap it. If it is counted, then by HSE06's own states, at +1, 0 and −1, the metastable (+1/0) lies 0.10 eV below the conduction-band bottom, and the uncounted state at a charge of 0 misses being stable by 0.06 eV.", "HSE06 often makes so wide a gap too narrow, by a few tenths of an eV or, in the widest, by over 2 eV, so levels may lie further from one edge or both than is given, and one just inside the true gap may be missed."]}, "run_times": {"this_property": ["Our DFT code, r²SCAN single point (16 atoms, 72 k-points): 8 s on 4 vCPUs (Intel Xeon 6975P-C).", "Our DFT code, HSE06 single point with band energies (16 atoms, 36 k-points, bands at 8 k-points): 66 s on 16 vCPUs (AMD EPYC).", "Our DFT code, r²SCAN single point with band energies (16 atoms, 108 k-points, bands at 4 k-points): 10 s on 4 vCPUs (AMD EPYC).", "Our DFT code, r²SCAN DFPT Γ-point phonons, permittivity and Born charges with their ground state (16 atoms, 72 k-points, further k-points of its own for the field's response): 4 s on one H100 GPU.", "pydefect, finite-size charge corrections, 41 runs: 2 to 4 s each on 4 vCPUs, summing to 97 s.", "Its runs, timed or not, include those on the perfect crystal, and the semilocal search for the defect's structures."]}}